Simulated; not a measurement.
{"formula": "Y3TiGa12", "space_group": "P4/mmm", "property": "relaxed structure and formation energy", "method": {"name": "r²SCAN", "program": "dft", "known_error": "On alloys and other crystals with few anions or none in our tests, it missed measured formation enthalpies by 0.05 eV per atom and volumes by 1.5% on average. Its competing phases and elements may have used any of our builds. Put on one zero, their energies agreed within 0.13 meV per atom in nine of ten, but about one magnetic run in fifty ended in another state."}, "notes": ["A learned potential took the relaxation's first steps, and DFT finished it. No distortion of lower symmetry was looked for, except any that an order of spins or orbitals brings, so the crystal may be unstable against one.", "The hull is built from a list of measured and predicted phases of these elements, in the same method. Most of those were relaxed by a learned potential and then loosely by DFT, which in a few left the potential's cell as it was.", "In our tests the cohesive energies of 22 transition metals missed by 0.4 eV per atom on average, and a compound carries its elements' errors in proportion.", "The states at the Fermi level are averaged over about 0.1 eV.", "A label such as Y1 counts that element's sites, in the structure's order.", "The formation energy is relative to hcp Y (ferromagnetic in r²SCAN, unlike the real metal; the moments lower that metal by about 40 meV per Y atom), ω-Ti (lower in r²SCAN than its usual form) and α-Ga.", "Our list of phases has no other structure of this formula, so none was compared."], "structure": {"cell": {"a": 4.177, "c": 16.687}, "sites": [["Y", "1a", 0, 0, 0], ["Y", "2g", 0, 0, 0.2598], ["Ti", "1b", 0, 0, 0.5], ["Ga", "1c", 0.5, 0.5, 0], ["Ga", "1d", 0.5, 0.5, 0.5], ["Ga", "2h", 0.5, 0.5, 0.253], ["Ga", "4i", 0, 0.5, 0.1293], ["Ga", "4i", 0, 0.5, 0.3877]], "relaxed_in": "r²SCAN", "before_relaxation": {"source": "a calculated one from the Alexandria database", "space_group": "P4/mmm", "cell": {"a": 4.212, "c": 16.863}, "sites": [["Y", "1a", 0, 0, 0], ["Y", "2g", 0, 0, 0.2596], ["Ti", "1b", 0, 0, 0.5], ["Ga", "1c", 0.5, 0.5, 0], ["Ga", "1d", 0.5, 0.5, 0.5], ["Ga", "2h", 0.5, 0.5, 0.2527], ["Ga", "4i", 0, 0.5, 0.1288], ["Ga", "4i", 0, 0.5, 0.3866]]}}, "values": {"formation_energy_eV_per_atom": -0.479, "energy_above_hull_meV_per_atom": 62, "cohesive_energy_eV_per_atom": 3.67, "band_gap_eV": 0.0, "states_at_fermi_level_per_eV_per_atom": 0.4, "unenhanced_sommerfeld_coefficient_mJ_per_K2_per_mol_of_atoms": 0.94, "density_g_per_cm3": 6.57, "volume_Å3_per_atom": 18.19, "magnetic_order": "none", "dimensions_of_bonding": 3, "is_polar": false, "nearest_neighbours_Å": {"Ga–Ga": 2.81, "Ti–Ga": 2.81, "Y–Ga": 2.95}, "neighbours": {"Y1 and Y2": "12 Ga at 2.95 to 3.02 Å [cuboctahedron]", "Ti": "12 Ga (8 at 2.81 and 4 at 2.95 Å) [cuboctahedron]", "Ga1 and Ga3": "4 Y at 2.95 to 2.96 Å and 8 Ga at 2.94 to 3.07 Å [cuboctahedron]", "Ga2": "8 Ga at 2.81 Å and 4 Ti at 2.95 Å [cuboctahedron]", "Ga4": "8 Ga (2 at 2.94, 4 at 2.95 and 2 at 3.00 Å) and 4 Y (2 at 3.00 and 2 at 3.02 Å) [cuboctahedron]", "Ga5": "2 Ti at 2.81 Å, 8 Ga (2 at 2.81, 4 at 2.95 and 2 at 3.07 Å) and 2 Y at 2.99 Å [cuboctahedron]"}, "lowest_mixture_of_other_formulas": [{"formula": "Y3Ga8", "space_group": "C2/m", "share_of_atoms": 0.619, "formation_energy_eV_per_atom": -0.64, "structure_is_by_analogy": true}, {"formula": "TiGa3", "space_group": "I4/mmm", "share_of_atoms": 0.25, "formation_energy_eV_per_atom": -0.397, "structure_is_from": "the Materials Project"}, {"formula": "YGa6", "space_group": "P4/nbm", "share_of_atoms": 0.131, "formation_energy_eV_per_atom": -0.345, "structure_is_from": "the Materials Project"}], "energy_above_that_mixture_meV_per_atom": 62}, "notes_on_the_results": {"notes": ["No lower state came from starting with parallel or opposed spins."]}, "run_times": {"relaxation_and_ground_state": ["The learned potential PET-MAD, first guess at the structure, which DFT may not use (16 atoms): 10 s on 4 vCPUs (Intel Xeon).", "r²SCAN single point, 4 runs (16 atoms): from 11 s to 23 s (both of those: 144 k-points, spin-polarised, light settings) on 4 vCPUs, summing to 62 s.", "r²SCAN single point, 4 runs: from 13 s (16 atoms, 726 k-points) to 25 s (32 atoms, 72 k-points, spin-polarised, light settings) on 16 vCPUs (AMD EPYC), summing to 76 s.", "r²SCAN relaxation, 2 runs (16 atoms, 5 steps): 11 s (243 k-points) and 39 s (726 k-points) on 16 vCPUs.", "r²SCAN single point with band energies (16 atoms, 196 k-points, bands at 102 k-points): 12 s on 16 vCPUs (AMD EPYC).", "Together these used 42 vCPU-minutes."]}}